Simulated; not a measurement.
{"formula": "CoP3", "space_group": "Im-3", "property": "point defect", "of": {"defect": "S on P's site"}, "method": {"name": "r²SCAN supercell at one k-point, searched from several starting structures in PBEsol, corrected for its size, and set against HSE06's band edges", "program": "VASP 6.6.1, with our DFT code for the band edges and the permittivity, and pydefect 0.10.1 for the correction", "known_error": "Twenty donors' levels were 0.15 eV from measured ones on average, but the seven deeper than 0.1 eV were 0.4 off and the worst 1.4; formation energies were 0.5 eV off for Schottky and Frenkel pairs, nearly all in halides, and a like calculation of neutral oxygen vacancies was 0.8 eV off; those tests had no host whose gap r²SCAN closes."}, "caution": "Some of these results are doubtful; see the notes after them.", "structure": {"cell": {"a": 7.69}, "sites": [["Co", "8c", 0.25, 0.25, 0.25], ["P", "24g", 0, 0.1455, 0.3478]], "relaxed_in": "r²SCAN", "starting_structure": "a measured one from the Crystallography Open Database"}, "values": {"host_band_gap_eV": 0.19, "stable_charges": [1, -1], "further_charges_may_be_stable": true, "transition_levels": [{"charges": "+1/-1", "above_valence_band_eV": 0.03, "below_conduction_band_eV": 0.16}], "formation_energy_with_fermi_level_at_valence_band_top_eV": {"+1": 1.0, "-1": 1.05}, "formation_energy_with_fermi_level_in_mid_gap_eV": 0.96, "growth_for_these_energies": {"favours_the_defect": "most", "chemical_potentials_from_elements_at_0_K_eV": {"S": -0.23, "P": -0.22}, "in_equilibrium_with": ["solid P₄S₇ from the Materials Project", "solid CoPS (structure by analogy)"]}}, "ground_state": {"method": "r²SCAN", "program": "our DFT code", "energy_above_hull_meV_per_atom": 0, "magnetic_order": "none"}, "notes_on_the_results": {"notes": ["Charges from +1 to −1 were calculated, in a supercell of 64 atoms whose images lie 10.9 Å apart. There, at one mean-value k-point, away from Γ, VASP relaxed eleven defect structures with PBEsol, and then, with r²SCAN, the best at each charge that the defect held. A relaxation stops, often at its first step in the second functional, once it is predicted to gain under 4 meV more in the first or 8 meV in the second, and that gain is counted. One that runs out of steps may have up to 50 meV left. The size correction (after Kumagai and Oba) uses a static permittivity of 16.8, from our DFT code's perturbation theory with r²SCAN. That functional gives this crystal next to no gap, so the permittivity is a rough one, from a coarse k-mesh that avoids the points of high symmetry, and with the response to a field in HSE06.", "Aligned by the mean electrostatic potential, HSE06's valence-band top lies 0.15 eV below r²SCAN's, and its conduction-band bottom 0.14 eV above r²SCAN's, whose bands overlap by 0.10 eV with the supercell's settings. Since its bands meet or nearly do, r²SCAN's edges needn't be the same states as HSE06's, so whatever rests on them is rough. Unless it is said below, a deep level stays put while those edges move, so its depth changes by that edge's shift.", "The level (+1/−1) takes more than one electron at once, but there the charge 0 lies 0.02 eV higher by a hydrogen-like estimate, so near that a negative U isn't shown.", "At a charge of +1, it has 2 Co at 2.20 Å and 2 P at 2.25 to 2.43 Å, where P had 2 Co at 2.22 Å and 2 P at 2.24 to 2.34 Å. At a charge of −1, it has 1 P at 2.11 Å and 2 Co at 2.22 Å, where P had 2 Co at 2.22 Å and 2 P at 2.24 to 2.34 Å (of which 1 P is now 3.40 Å away), and one P atom has moved 0.9 Å away from the defect's site.", "At a charge of −1 the extra electrons spread widely from each of the search's usual starting structures that settled in PBEsol, whose conduction band lies too low. So four distorted starting structures were relaxed again at a k-point where that band lies 0.24 eV higher. The lowest structure that kept those electrons localised was relaxed in r²SCAN at the usual k-point, and kept them there too.", "The level (+1/−1) lies so near the valence-band top that the charge +1 may not be stable. Only the nearest neighbours are listed, so longer bonds may be left out. HSE06 may make the gap of a non-magnetic compound of Co far too wide, as it does pyrite's by over 1 eV, so levels may lie nearer one edge or both than is given. The edges' error also passes into the formation energies of charged states, and of those with a shallow or localised carrier.", "The remaining notes are on the crystal's structure and ground state.", "The ground state's bands, in r²SCAN, touch or overlap only slightly, and that functional can close a real gap."]}, "run_times": {"this_property": ["Our DFT code, r²SCAN single point (16 atoms, 4×4×4 k-mesh): 7 s on 4 vCPUs (AMD EPYC).", "Our DFT code, HSE06 single point with band energies, 2 runs (16 atoms, 4×4×4 k-mesh): 35 s (bands at 1 k-point) and 47 s (bands at 2 k-points) on 16 vCPUs (AMD EPYC).", "Our DFT code, r²SCAN single point with band energies (16 atoms, 5×5×5 k-mesh, bands at 4 k-points): 6 s on 4 vCPUs (AMD EPYC).", "Our DFT code, r²SCAN DFPT permittivity and Born charges with their ground state (16 atoms, 32 k-points): 5.9 min on 4 vCPUs (AMD EPYC).", "Our DFT code, HSE06 DFPT permittivity and Born charges with their ground state (16 atoms, 32 k-points): 19 min on 16 vCPUs (AMD EPYC).", "Our DFT code, r²SCAN DFPT Γ-point phonons with their ground state (16 atoms, 32 k-points): 17 min on 16 vCPUs (AMD EPYC).", "pydefect, finite-size charge corrections, 11 runs: 2 to 3 s each on 4 vCPUs, summing to 25 s.", "Its runs, timed or not, include those on the perfect crystal, and any on an element, but not those behind its hull of competing phases."]}}